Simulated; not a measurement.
{"formula": "K2U7O22", "space_group": "Pbam", "property": "band gap", "method": {"name": "HSE06, without phonons or spin–orbit coupling, but for the values that name the coupling", "program": "dft", "known_error": ""}, "notes": ["The change that spin–orbit coupling makes to the gap is from HSE06 made self-consistent with it.", "HSE06's band edges weren't searched for again with the coupling, so its gap with that may really be narrower.", "Coordinates of k are in the reciprocal axes of the conventional cell."], "caution": "The crystal's structure or ground state is in some doubt; see the notes after the results.", "structure": {"cell": {"a": 6.957, "b": 19.675, "c": 7.262}, "sites": [["K", "4g", 0.1905, 0.3129, 0], ["U", "2b", 0, 0, 0.5], ["U", "4g", 0.2294, 0.044, 0], ["U", "4h", 0.023, 0.7839, 0.5], ["U", "4h", 0.0532, 0.5968, 0.5], ["O", "4e", 0, 0, 0.193], ["O", "4g", 0.1095, 0.1232, 0], ["O", "4g", 0.1647, 0.461, 0], ["O", "4h", 0.0689, 0.0938, 0.5], ["O", "4h", 0.163, 0.3262, 0.5], ["O", "4h", 0.193, 0.4867, 0.5], ["O", "4h", 0.205, 0.6929, 0.5], ["O", "8i", 0.0247, 0.7803, 0.251], ["O", "8i", 0.0805, 0.5928, 0.241]], "relaxed_in": "r²SCAN", "starting_structure": "a calculated one from the Materials Project"}, "values": {"band_gap_eV": 3.45, "gap_type": "indirect, but nearly direct", "valence_top_at": "Γ", "conduction_bottom_at": "zone-boundary point k = (0, 0, 0.5)", "least_direct_gap_eV": 3.47, "least_direct_gap_at": "zone-boundary point k = (0, 0, 0.5)", "band_gap_with_spin_orbit_eV": 2.98, "least_direct_gap_with_spin_orbit_eV": 3.0}, "ground_state": {"method": "r²SCAN", "program": "dft", "energy_above_hull_meV_per_atom": 9, "band_gap_eV": 1.72, "band_gap_with_spin_orbit_eV": 1.36, "magnetic_order": "none"}, "notes_on_the_results": {"notes": ["A uranyl group also absorbs light from about 2.5 eV (Skrodzki et al., 2018, Sci. Rep. 8, 11629), by an excitation within the group, which a band gap leaves out.", "The remaining notes are on the crystal's structure and ground state.", "The ground state's band edges weren't searched for again with spin–orbit coupling, so its gap with that may be too wide."]}, "run_times": {"this_property": ["HSE06 single point with band energies, 2 runs (62 atoms): 9.8 min (9 k-points, bands at 2 k-points) and 15 min (8 k-points, bands at 4 k-points) on 32 vCPUs (Intel Xeon).", "HSE06+SOC single point with band energies (62 atoms, 9 k-points, bands at 2 k-points): 5.8 h on 8 vCPUs (Intel Xeon).", "Together these used 60 vCPU-hours."]}}